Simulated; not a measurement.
{"material": "amorphous SiO₂/largely crystalline HfO₂ with an oxide layer of 50% Sr and 50% Ta", "family": "dipole layers between amorphous silica and largely crystalline hafnia", "design": {"dopant": "Ta", "codopant": "Sr", "share": 50}, "added_cations_1e14_per_cm2": {"Sr": 3.63, "Ta": 3.63}, "method": "Learned potentials made this structure. NEP89 quenched the two films, and PET-MAD relaxed them, and then, with every mass set to 25 u, melted the middle of the stack at 5000 K, held it at 3200 K for 4.5 ps, cooled it to 1400 K in 9 ps and then to 100 K, and relaxed it. r²SCAN at 500 eV (PAW, Γ point, dipole correction) then relaxed it for up to 12 steps, towards 0.12 eV/Å. Atoms tagged 0 stayed where the potentials put them, and those tagged 2 moved as one body. The undoped stacks' and crystalline oxides' values were calculated beforehand in the DFT code, with the same PAW files. A threshold shift is the vacuum step of a blank, which is the same stack with a layer of HfO₂, less this stack's.", "check_against_measurements": "This method missed its check: for six elements, differences between mean shifts were 0.32 V off, where 0.25 was allowed and predicting no change gives 0.44. That supports a large change's direction, and not its size. The other quantities are unchecked. Measured with Sr alone, in other stacks: the most negative of five caps of unknown dose (Kirsch et al., Applied Physics Letters, 2008), whose shifts were 0.25 to 0.6 V in size (Sivasubramani et al., VLSI Symposium 2007).", "limits": "There is no silicon channel, gate metal or fixed charge, and the layer was put at the interface by hand. The potentials have no explicit long-range electrostatics. PET-MAD's energies favour large dipoles more than r²SCAN's do, so it probably exaggerates differences between layers. The slab's free faces can set its gap. The melt's height is fixed by an assumed volume for each oxide, which the added thickness mostly repeats.", "note": "This is one small glass. Its step scatters from glass to glass by 0.6 to 1.2 V, depending on the layer, so only the mean of many is a prediction. A state's shares are as the DFT code divides it among the atoms, and another division would give other shares.", "zero_of_the_shifts": "The blank only adds HfO₂ to HfO₂, which should shift nothing, yet its vacuum step lies 0.26 ± 0.05 V from that of the stack with no layer, for an unknown cause. So the zero of these shifts is unsure by about that much, and those from the blank were mostly more negative than the measured ones.", "threshold_shift_of_all_cells_V": {"mean": -0.627, "standard_error": 0.074, "cells": 128, "mean_from_the_stack_with_no_layer": -0.362}, "r2SCAN": {"vacuum_step_hafnia_less_silica_eV": -0.656, "slab_gap_eV": 3.441, "highest_filled_state_shares": {"O": 0.95, "Si": 0.02, "Hf": 0.0, "Ta": 0.0, "Sr": 0.02}, "lowest_empty_state_shares": {"O": 0.37, "Si": 0.0, "Hf": 0.12, "Ta": 0.49, "Sr": 0.02}, "threshold_shift_V": -1.185, "largest_force_left_eV_per_angstrom": 0.147, "dopants": {"Sr": {"effective_coordination_number": 4.61, "oxygen_bond_angstrom": 2.519, "share_of_its_oxygens_on_Si": 0.45, "share_of_its_oxygens_on_Hf": 0.5}, "Ta": {"effective_coordination_number": 5.71, "oxygen_bond_angstrom": 1.98, "share_of_its_oxygens_on_Si": 0.09, "share_of_its_oxygens_on_Hf": 0.82}}, "Si_O_Si_bridges": 46, "oxygens_on_one_Si": 5, "O_O_bonds": 0}, "structure_from_the_learned_potentials": {"cell_angstrom": [10.5, 10.5, 30.0], "elements": "O Si O Si O O Si Si O Si O Si O O O O Si O O O O Si Si O O O Si O O O O O Si O O O O Si O O O O Si O O Si Si Si O O O Si O O Si O O O O O O Si Si O O O O O Si Si Si Si O Hf O O Hf O O O Hf Hf O O O Hf O Hf O Hf O O Hf O O O O Hf O O O O O Hf Hf O O Hf Hf O O Hf Hf O Hf O O Hf O O O O O O O O Hf O Hf O Hf O O O O O O Hf O O O Hf Hf Hf O O Ta O O O O O Sr Ta Sr O Sr O Ta O O Ta O O O Sr", "tags": "0011100001111100010101111001100101010111011010111111001101100000000000111122222221121211112122221211111121212222222221211112222111221212111121111111111111111111111111", "positions_angstrom": [[10.264, 2.8, 5.699], [2.263, 7.018, 7.243], [4.935, 8.211, 13.381], [7.245, 1.016, 12.57], [4.587, 0.722, 16.014], [3.798, 2.827, 8.488], [10.419, 5.594, 7.739], [8.931, 3.667, 6.208], [3.517, 6.931, 6.24], [5.67, 6.781, 13.756], [4.45, 1.186, 10.293], [3.724, 2.59, 10.07], [8.279, 4.421, 11.839], [5.507, 9.503, 11.114], [2.628, 7.058, 8.824], [5.298, 7.05, 8.064], [6.586, 6.3, 8.656], [7.402, 9.674, 17.122], [7.691, 7.498, 8.721], [8.87, 6.767, 10.944], [1.378, 5.684, 7.06], [1.616, 10.383, 12.774], [4.354, 8.908, 12.049], [9.236, 2.517, 10.221], [7.718, 10.104, 13.104], [4.754, 1.205, 6.547], [3.985, 2.627, 6.884], [7.008, 0.992, 10.86], [0.944, 9.504, 13.906], [5.816, 10.239, 8.517], [1.142, 0.468, 6.329], [3.748, 7.814, 11.05], [9.658, 3.0, 8.769], [1.763, 1.485, 13.199], [2.437, 2.69, 6.335], [2.801, 3.826, 12.916], [10.167, 6.987, 8.515], [7.605, 5.823, 11.409], [4.399, 3.853, 10.839], [0.793, 8.711, 17.394], [7.506, 3.908, 5.421], [1.166, 8.016, 10.713], [5.771, 0.253, 10.124], [3.308, 9.922, 7.639], [0.215, 3.446, 12.269], [5.055, 7.336, 6.477], [0.527, 9.428, 10.165], [9.059, 7.586, 9.543], [6.561, 5.705, 10.171], [8.615, 2.028, 12.765], [9.449, 9.089, 9.976], [3.677, 4.847, 11.913], [1.452, 8.335, 6.735], [1.031, 9.946, 8.735], [2.48, 7.115, 10.41], [2.214, 2.498, 10.714], [5.306, 8.948, 6.253], [2.486, 5.661, 11.13], [7.006, 6.56, 12.7], [5.923, 6.235, 5.611], [10.247, 4.506, 8.921], [1.723, 9.815, 7.314], [6.281, 4.722, 6.182], [6.855, 5.044, 7.672], [4.933, 3.802, 6.254], [8.547, 2.899, 7.59], [9.44, 5.187, 6.517], [0.447, 2.175, 8.184], [0.943, 2.064, 6.614], [4.836, 10.209, 7.212], [1.708, 2.794, 12.23], [9.2, 3.09, 11.729], [5.704, 2.274, 18.5], [9.352, 1.416, 20.385], [0.629, 6.381, 24.515], [0.624, 8.823, 24.577], [9.378, 2.435, 24.154], [2.374, 6.43, 22.557], [4.124, 6.38, 24.514], [2.375, 1.183, 22.573], [2.374, 7.676, 24.146], [4.206, 3.869, 18.952], [9.441, 6.414, 15.487], [9.375, 9.155, 22.764], [7.681, 10.466, 20.798], [5.877, 2.435, 24.154], [4.095, 10.496, 20.937], [5.822, 1.231, 20.427], [6.138, 4.671, 19.125], [2.399, 6.388, 20.356], [5.872, 6.434, 22.556], [5.77, 10.215, 18.97], [0.628, 5.017, 23.039], [2.375, 3.901, 22.757], [7.626, 8.823, 24.579], [0.626, 3.579, 24.573], [9.838, 8.327, 19.979], [9.375, 7.679, 24.147], [0.404, 4.515, 16.936], [7.368, 7.576, 20.039], [7.653, 5.327, 21.082], [6.926, 7.332, 14.9], [4.173, 2.457, 20.525], [9.251, 6.394, 20.36], [4.126, 10.269, 23.055], [0.646, 0.105, 20.89], [9.378, 6.431, 22.56], [0.426, 6.598, 16.879], [7.627, 10.271, 23.057], [5.877, 3.905, 22.76], [7.627, 1.137, 24.532], [2.376, 2.432, 24.155], [0.626, 10.269, 23.055], [9.379, 3.901, 22.755], [7.629, 5.017, 23.036], [0.629, 1.136, 24.531], [4.124, 8.821, 24.575], [0.379, 4.058, 18.92], [4.127, 1.135, 24.53], [5.94, 6.747, 17.484], [4.067, 5.11, 20.884], [4.792, 6.24, 15.076], [2.055, 8.322, 19.97], [5.877, 9.159, 22.767], [7.629, 3.58, 24.569], [5.876, 1.187, 22.573], [5.875, 7.677, 24.146], [4.281, 4.343, 16.906], [7.964, 9.177, 18.973], [9.546, 0.057, 18.833], [4.125, 5.017, 23.038], [2.375, 9.156, 22.764], [2.279, 3.159, 18.96], [9.376, 1.182, 22.574], [8.92, 4.911, 19.034], [7.624, 6.382, 24.51], [4.437, 7.628, 20.369], [2.285, 1.577, 20.449], [0.716, 6.218, 18.86], [0.632, 5.297, 20.941], [4.125, 3.578, 24.571], [6.175, 0.722, 17.089], [3.92, 9.175, 19.298], [5.929, 6.233, 20.446], [3.181, 9.919, 12.55], [0.481, 2.605, 20.561], [0.672, 9.441, 19.122], [9.407, 2.629, 18.52], [0.788, 10.47, 11.359], [3.898, 8.279, 17.505], [7.496, 2.264, 16.785], [7.551, 2.475, 20.194], [8.996, 8.347, 13.596], [7.584, 6.653, 16.55], [4.566, 2.837, 14.701], [2.31, 0.162, 18.894], [9.294, 3.694, 15.341], [7.638, 4.762, 16.747], [4.059, 6.298, 16.829], [2.277, 6.699, 16.111], [8.768, 7.489, 17.772], [7.58, 3.444, 18.378], [6.061, 1.787, 13.318], [3.344, 5.79, 18.651], [4.76, 5.622, 12.768], [2.788, 9.38, 15.678]]}, "structure_after_r2SCAN": {"cell_angstrom": [10.5, 10.5, 30.0], "elements": "O Si O Si O O Si Si O Si O Si O O O O Si O O O O Si Si O O O Si O O O O O Si O O O O Si O O O O Si O O Si Si Si O O O Si O O Si O O O O O O Si Si O O O O O Si Si Si Si O Hf O O Hf O O O Hf Hf O O O Hf O Hf O Hf O O Hf O O O O Hf O O O O O Hf Hf O O Hf Hf O O Hf Hf O Hf O O Hf O O O O O O O O Hf O Hf O Hf O O O O O O Hf O O O Hf Hf Hf O O Ta O O O O O Sr Ta Sr O Sr O Ta O O Ta O O O Sr", "tags": "0011100001111100010101111001100101010111011010111111001101100000000000111122222221121211112122221211111121212222222221211112222111221212111121111111111111111111111111", "positions_angstrom": [[10.264, 2.8, 5.699], [2.263, 7.018, 7.243], [4.808, 8.034, 13.44], [7.189, 0.952, 12.534], [4.414, -0.039, 15.592], [3.798, 2.827, 8.488], [10.419, 5.594, 7.739], [8.931, 3.667, 6.208], [3.517, 6.931, 6.24], [5.614, 6.564, 13.625], [4.432, 1.128, 10.297], [3.701, 2.525, 10.048], [8.224, 4.374, 11.786], [5.413, 9.47, 11.207], [2.628, 7.058, 8.824], [5.298, 7.05, 8.064], [6.586, 6.3, 8.656], [7.384, 8.958, 16.672], [7.691, 7.498, 8.721], [8.892, 6.696, 10.884], [1.378, 5.684, 7.06], [1.521, 10.38, 12.797], [4.269, 8.822, 12.123], [9.186, 2.473, 10.184], [7.655, 10.165, 13.344], [4.754, 1.205, 6.547], [3.985, 2.627, 6.884], [7.035, 0.812, 10.845], [0.747, 9.611, 13.946], [5.816, 10.239, 8.517], [1.142, 0.468, 6.329], [3.626, 7.824, 11.065], [9.658, 3.0, 8.769], [1.757, 1.487, 13.173], [2.437, 2.69, 6.335], [2.747, 3.813, 12.831], [10.167, 6.987, 8.515], [7.615, 5.81, 11.371], [4.364, 3.789, 10.794], [0.515, 7.918, 16.872], [7.506, 3.908, 5.421], [1.089, 7.991, 10.686], [5.731, 0.162, 10.143], [3.308, 9.922, 7.639], [0.166, 3.382, 12.2], [5.055, 7.336, 6.477], [0.488, 9.42, 10.153], [9.058, 7.58, 9.542], [6.552, 5.68, 10.146], [8.569, 1.967, 12.69], [9.416, 9.101, 9.94], [3.607, 4.808, 11.802], [1.452, 8.335, 6.735], [1.031, 9.946, 8.735], [2.399, 7.091, 10.395], [2.181, 2.427, 10.669], [5.306, 8.948, 6.253], [2.396, 5.606, 11.032], [6.97, 6.542, 12.626], [5.923, 6.235, 5.611], [10.247, 4.506, 8.921], [1.723, 9.815, 7.314], [6.281, 4.722, 6.182], [6.855, 5.044, 7.672], [4.933, 3.802, 6.254], [8.547, 2.899, 7.59], [9.44, 5.187, 6.517], [0.447, 2.175, 8.184], [0.943, 2.064, 6.614], [4.836, 10.209, 7.212], [1.663, 2.776, 12.165], [9.145, 3.068, 11.678], [5.47, 1.44, 18.039], [9.197, 0.653, 19.889], [0.429, 5.598, 23.998], [0.423, 8.04, 24.06], [9.178, 1.652, 23.637], [2.174, 5.647, 22.04], [3.924, 5.597, 23.997], [2.175, 0.4, 22.056], [2.174, 6.893, 23.629], [3.977, 3.081, 18.513], [9.209, 5.977, 15.294], [9.175, 8.372, 22.247], [7.494, 9.723, 20.318], [5.677, 1.652, 23.638], [3.897, 9.726, 20.418], [5.626, 0.452, 19.933], [5.934, 3.797, 18.694], [2.191, 5.624, 19.887], [5.672, 5.651, 22.039], [5.616, 9.383, 18.494], [0.428, 4.234, 22.522], [2.175, 3.118, 22.24], [7.426, 8.04, 24.062], [0.426, 2.796, 24.056], [9.656, 7.601, 19.557], [9.175, 6.896, 23.63], [0.272, 3.722, 16.436], [7.142, 6.917, 19.817], [7.439, 4.557, 20.548], [6.732, 7.006, 14.895], [3.972, 1.676, 20.066], [9.018, 5.654, 19.83], [3.925, 9.486, 22.538], [0.471, -0.668, 20.37], [9.178, 5.648, 22.043], [0.377, 5.763, 16.384], [7.427, 9.488, 22.54], [5.677, 3.122, 22.243], [7.427, 0.354, 24.015], [2.176, 1.649, 23.638], [0.425, 9.486, 22.538], [9.179, 3.118, 22.238], [7.429, 4.234, 22.519], [0.429, 0.352, 24.014], [3.924, 8.038, 24.058], [0.204, 3.279, 18.45], [3.927, 0.352, 24.013], [5.761, 5.938, 17.397], [3.864, 4.322, 20.361], [4.859, 5.62, 14.809], [1.845, 7.538, 19.442], [5.677, 8.376, 22.25], [7.429, 2.797, 24.052], [5.676, 0.404, 22.056], [5.675, 6.894, 23.629], [4.14, 3.608, 16.477], [7.75, 8.426, 18.615], [9.36, -0.712, 18.346], [3.925, 4.234, 22.521], [2.174, 8.372, 22.247], [2.089, 2.296, 18.422], [9.176, 0.398, 22.057], [8.744, 4.068, 18.578], [7.424, 5.599, 23.993], [4.166, 6.826, 19.921], [2.099, 0.777, 19.936], [0.462, 5.466, 18.361], [0.441, 4.503, 20.42], [3.925, 2.795, 24.054], [6.005, -0.076, 16.644], [3.716, 8.383, 18.852], [5.743, 5.495, 19.887], [3.079, 9.802, 12.704], [0.312, 1.835, 20.086], [0.463, 8.657, 18.613], [9.278, 1.837, 17.994], [0.791, 10.461, 11.342], [3.751, 7.508, 17.057], [7.302, 1.458, 16.396], [7.384, 1.68, 19.707], [8.767, 8.492, 14.427], [7.387, 5.878, 16.283], [4.185, 2.184, 14.478], [2.124, -0.649, 18.367], [9.13, 2.454, 15.132], [7.47, 3.981, 16.305], [3.927, 5.561, 16.45], [2.204, 5.939, 15.592], [8.394, 6.599, 17.684], [7.384, 2.674, 17.952], [5.967, 1.766, 13.134], [3.051, 4.982, 18.168], [4.697, 5.693, 12.478], [2.69, 8.711, 15.28]]}, "run_times": ["melt and quench of 2 cells with the learned potential PET-MAD, 64 runs (166 atoms): 3,141 to 6,192 s each on 4 vCPUs (AMD EPYC).", "r²SCAN relaxation, 128 runs (166 atoms): 117 to 1,399 s each on 16 vCPUs (AMD EPYC, Intel Xeon).", "HSE06 single point, 4 runs (166 atoms): 472 to 750 s each on 16 vCPUs (AMD EPYC, Intel Xeon)."]}